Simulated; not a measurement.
{"formula": "Ti3CoNi2", "space_group": "P4/mmm", "property": "optical response and colour of a metal", "method": {"name": "r²SCAN", "program": "dft", "known_error": "In our tests on 21 metals, its reflectance near 633 nm missed the measured one by 4 percentage points in the median, but by 19 to 28 in copper, TiN and AuAl₂, and in an earlier test by 38 in VN."}, "notes": ["The spectrum is that of independent particles, without local fields or spin–orbit coupling. The free electrons' damping isn't calculated, but taken as 0.1 eV. The transitions between bands are smeared by 0.1 eV, and their lifetimes, which would smooth peaks and dips, are left out.", "A reflectance is a flat surface's at normal incidence, and the colour is that of its mirror reflection in daylight. They and ε are means over polarisations. The film is free-standing and has that mean ε, and the sunlight is AM1.5G. The sphere is far smaller than the wavelength, and a value for a range is a mean over photon energy. The dip is the lowest clear local minimum from 390 to 750 nm, and its place is only rough.", "These are the figures of the magnetic order that is given, and can change much with that order. The plasma energy and colour can be far off if the moments are false.", "The lowest plasmon is taken as the first energy at which ε₁ rises through zero with an ε₂ under 2, or under 5 if that zero is sharp. The strongest peak of energy loss can lie far higher. Over 8 eV ε₁ often grazes zero, so the plasmon can be many eV wide, and another zero could have counted. Its energy hasn't been tested against measurement.", "The remaining notes are on the crystal's structure and ground state.", "r²SCAN puts the magnetic metals Cr, Fe and Co too low in energy beside many of their compounds, so one that has been made can seem unstable, most of all where that element is among its competing phases.", "r²SCAN can give a metal moments that are too large, or that the real one lacks, and can choose the wrong order."], "structure": {"cell": {"a": 2.955, "c": 9.209}, "sites": [["Ti", "1a", 0, 0, 0], ["Ti", "2g", 0, 0, 0.3357], ["Co", "1d", 0.5, 0.5, 0.5], ["Ni", "2h", 0.5, 0.5, 0.1824]], "relaxed_in": "r²SCAN", "starting_structure": "a calculated one from the Alexandria database"}, "values": {"unscreened_plasma_energy_of_free_electrons_eV": 4.55, "least_unscreened_plasma_energy_over_polarisations_eV": 3.63, "polarisation_of_plasmon_and_onset": "across c", "lowest_plasmon_eV": 15.6, "interband_onset_eV": null, "reflectance_percent": {"450 nm": 51, "550 nm": 44, "633 nm": 39, "650 nm": 39}, "permittivity_at_633_nm": {"ε1": 6.6, "ε2": 11}, "dip_in_reflectance": {"wavelength_nm": 640, "reflectance_percent": 39}, "interband_ε2": {"0.5 eV": 60, "0.75 eV": 42, "1 eV": 25, "1.25 eV": 18, "1.5 eV": 15, "2 eV": 11, "3 eV": 23, "5 eV": 12}, "colour_CIELAB": {"L*": 72, "a*": -1, "b*": -8, "C*": 8}, "sunlight_absorbed_by_an_opaque_piece_percent": 45, "daylight_through_a_10_nm_film_percent": 29, "width_of_hyperbolic_range_eV": 0.0, "absorption_of_a_small_sphere_in_water_um2_per_um3": {"400 to 700 nm": 10, "700 to 1350 nm": 7.9}, "mean_interband_ε2_from_800_to_2500_nm": 30}, "ground_state": {"method": "r²SCAN", "program": "dft", "energy_above_hull_meV_per_atom": 47, "magnetic_order": "ferrimagnetic"}, "notes_on_the_results": {"notes": ["The free electrons' plasma energy is 4.55 eV (4.9 across c and 3.6 along c). The plasmon is given for light polarised across c, where the crystal conducts best. That polarisation's ε₁ first rises through zero at 1.62 eV, but with an ε₂ of 14 that is too damped to count as a plasmon. The lowest zero that is sharp, or has little loss, is the plasmon at 15.60 eV.", "Up to 8 eV, the mean ε₂ of the transitions between bands has local peaks of 23 at 3.0 eV and 4.5 at 7.0 eV. For light polarised across c, the ε₂ of the transitions between bands is already over 1 at 0.3 eV, the lowest energy that is looked at, so no onset is given. A clear window, in which it stays under 1 just above the plasmon, is looked for only where the plasmon lies under 5 eV.", "Between 0.5 and 5 eV, a small sphere of it in water absorbs with its most prominent peak at 1.76 eV, where its cross-section for each volume is 13 μm² per μm³ and ε is 0.95 + 12i for the polarisation that absorbs most. By 5 eV that cross-section has risen further, to 38. The sphere's plasmon needs ε₁ near −3.5 and a small ε₂.", "From 3.23 eV to 3.36 eV, ε₁ is negative for one polarisation and positive for another, and that is the widest of several such stretches. But to count as hyperbolic it has to be larger in size than ε₂ in both, and no such range is 0.05 eV wide. Within that stretch it comes nearest at 3.32 eV, where ε is −0.37 + 20i across c and 0.42 + 22i along c."]}, "run_times": {"this_property": ["r²SCAN single point with independent-particle optics (6 atoms, 1,152 k-points, 104 bands, k·p interpolation between the k-points, spin-polarised): 2.0 min on 4 vCPUs (Intel Xeon)."]}}